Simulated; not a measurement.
{"formula": "PtS", "space_group": "P4_2/mmc", "property": "an insulator's quasiparticle gap, with spin–orbit coupling", "method": {"name": "G₀W₀ with spin–orbit coupling, starting from the crystal as relaxed in r²SCAN", "program": "dft", "run_in": "G₀W₀ with spin–orbit coupling", "as_run": ["G₀W₀ from r²SCAN, by the DFT code, on the structure that r²SCAN relaxed in the DFT code, with the screening's full dependence on frequency and without phonons. Each band edge is then moved as spin–orbit coupling moves it in r²SCAN."], "by_quantity": ["band gap, least direct gap: G₀W₀ from r²SCAN, plus r²SCAN's shift by spin–orbit coupling"], "in_general": "One step of many-body perturbation theory corrects the band edges, usually r²SCAN's. With elements beyond Ni, each then moves as spin–orbit coupling moves it in r²SCAN. Excitons and phonons are left out. On 23 heavy-atom crystals it missed measured gaps by 0.2 eV on average and 0.9 at worst, mostly too wide. Beyond those, CsF's was 0.8 too narrow. Copper's filled d levels make gaps about 1 eV too narrow, probably partly because our basis is incomplete. The DFT code calculates the quasiparticle levels, and r²SCAN's with and without the coupling. Our own scripts extrapolate the first in plane waves and k-points, interpolate them onto the crystal's denser bands, and add the coupling's effect.", "caveats": ["No parameter was fitted to measurement, but r²SCAN is G₀W₀'s usual start here because it came nearest to measured gaps in tests, which may have included this crystal."]}, "notes": ["G₀W₀ from r²SCAN, by the DFT code, on the structure that r²SCAN relaxed in the DFT code, with the screening's full dependence on frequency and without phonons. Each band edge is then moved as spin–orbit coupling moves it in r²SCAN."], "values": {"band_gap_by_G₀W₀_plus_r²SCAN's_shift_by_spin–orbit_coupling_in_eV": 1.34, "least_direct_gap_by_G₀W₀_plus_r²SCAN's_shift_by_spin–orbit_coupling_in_eV": 1.37, "excess_of_the_least_direct_gap_over_the_band_gap_by_G₀W₀_plus_r²SCAN's_shift_by_spin–orbit_coupling_in_eV": 0.03}, "structure": {"cell": {"a": 3.495, "c": 6.112}, "sites": [["Pt", "2c", 0, 0.5, 0], ["S", "2e", 0, 0, 0.25]], "relaxed_in": "r²SCAN", "starting_structure": "a measured one from the Crystallography Open Database"}, "notes_on_the_results": {"notes": ["Band gap in G₀W₀, with spin–orbit coupling: 1.34 eV, indirect, from M to a point near k = (0.25, 0, 0.5). The least direct gap is 1.37 eV, at M. Other k-points, in another valley or along a flat band, lie so near an edge in energy that whether the gap is direct is too close to tell. Taken at face value, the conduction band is 0.03 eV higher at M than at a point near k = (0.25, 0, 0.5). Here k is in the reciprocal axes of the conventional cell. Without the coupling the band gap is 1.43 eV. The steps and the error that follow are of that gap.", "In r²SCAN, G₀W₀'s two edge states lie 0.89 eV apart. That is 0.10 eV more than r²SCAN's gap, so they aren't both r²SCAN's own band edges. With bare exact exchange in place of r²SCAN's exchange and correlation they would lie 7.5 eV apart, so screening takes back 6.1 eV. The quasiparticles' weights Z are 0.75 at the top and 0.78 at the bottom.", "Convergence: 128 k-points, with the screening and the empty bands cut off at 100 eV, give an unconverged 1.33 eV. Extrapolating the mesh, from 64 and 128 points, changes that by +0.01 eV. Extrapolating the basis, by runs with harder PAW files and cutoffs of up to 400 eV on a coarser mesh, and by a remainder that is fitted to higher cutoffs in small cells, changes it by +0.10 eV. The numerical error is about ±0.07 eV, mostly from the basis."], "on_the_method": {"caveats": ["The numerical error is about ±0.07 eV, mostly from the basis."], "uncertainty_of_the_calculation": {"band gap": "0.07 eV"}}}, "run_times": {"this_calculation": ["G₀W₀@r²SCAN quasiparticle energies with their ground state, 6 runs (4 atoms): from 7 s (8 k-points, 194 bands, 100 eV screening cutoff) to 6.4 min (8 k-points, 1,380 bands, 400 eV screening cutoff) on 4 vCPUs (AMD EPYC), summing to 13 min.", "r²SCAN single point with band energies (4 atoms, 294 k-points, bands at 21 k-points): 2 s on 4 vCPUs (AMD EPYC).", "r²SCAN+SOC single point with band energies (4 atoms, 192 k-points, with a search for the band edges over many further k-points): 29 s on 4 vCPUs (AMD EPYC).", "Together these used 54 vCPU-minutes."]}}